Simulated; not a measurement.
{"formula": "FeNiGaAl", "space_group": "F-43m", "property": "Bader charges", "method": {"name": "r²SCAN, with Bader's analysis of the density", "program": "our DFT code", "known_error": "In our tests on over 100 crystals, our DFT code's and VASP's mean charges of an element differed by 0.01 e in the median, and by about 0.3 e at most, in perchlorates, where our DFT code's match a calculation with all the electrons."}, "notes": ["A Bader charge is not an oxidation state: in a salt it's usually smaller, and in an alloy it also counts how the atoms share the space.", "Our own script averages the atoms' charges, and gives any maximum of the density on a bond between two like atoms of a non-metal or metalloid to those atoms.", "Electrons between the atoms, as in an electride, count as an atom's unless the density has a maximum there.", "The remaining notes are on the crystal's structure and ground state.", "r²SCAN puts the magnetic metals Cr, Fe and Co too low in energy beside many of their compounds, so one that has been made can seem unstable, most of all where that element is among its competing phases.", "r²SCAN can give a metal moments that are too large, or that the real one lacks, and can choose the wrong order."], "caution": "The crystal's structure or ground state is in some doubt; see the notes after the results.", "structure": {"cell": {"a": 5.771}, "sites": [["Fe", "4a", 0, 0, 0], ["Ni", "4b", 0.5, 0.5, 0.5], ["Ga", "4c", 0.25, 0.25, 0.25], ["Al", "4d", 0.75, 0.75, 0.75]], "relaxed_in": "r²SCAN", "starting_structure": "a calculated one from the Alexandria database"}, "values": {"mean_charges_e": {"Fe": -0.78, "Ni": -1.05, "Ga": 0.05, "Al": 1.77}, "mean_basin_volumes_Å3": {"Fe": 14.5, "Ni": 14.7, "Ga": 12.6, "Al": 6.2}}, "ground_state": {"method": "r²SCAN", "program": "our DFT code", "energy_above_hull_meV_per_atom": 92, "magnetic_order": "antiferromagnetic"}, "notes_on_the_results": {"notes": ["The remaining notes are on the crystal's structure and ground state.", "In its magnetic order, a distortion strains the crystal by up to 0.2%, which is averaged out in the structure that is given."]}, "run_times": {"this_property": ["Our DFT code, r²SCAN single point with Bader charges (8 atoms, 864 k-points, spin-polarised): 69 s on 4 vCPUs (AMD EPYC)."]}}